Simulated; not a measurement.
{"formula": "YRuGe2", "space_group": "P2_1/m", "property": "plasma frequency and Fermi velocity", "method": {"name": "r²SCAN", "program": "The DFT code and BoltzTraP2 26.3.1", "known_error": "In our tests on 28 metals, its plasma frequencies missed the measured ones by 13% in the median and were mostly too high, most of all in the magnets Fe and FeSn, at 1.7 and 2.6 times the measured."}, "notes": ["BoltzTraP2 interpolated the bands from 380 irreducible k-points. The sums over the Fermi surface are at 300 K, without spin–orbit coupling. The plasma frequency is Drude's, unscreened. All electrons are taken to have one mean free path λ, which isn't calculated. Correlations that make electrons heavier are left out."], "values": {"plasma_frequency_eV": 3.52, "rms_fermi_velocity_1e5_m_per_s": 5.26, "resistivity_times_mean_free_path_1e-16_ohm_m2": 22.5, "lowest_plasma_frequency_eV": 2.36, "highest_plasma_frequency_eV": 4.11, "resistivity_times_mean_free_path_along_best_axis_1e-16_ohm_m2": 17.5, "resistivity_times_mean_free_path_along_worst_axis_1e-16_ohm_m2": 40.5}, "structure": {"cell": {"a": 4.431, "b": 4.32, "c": 8.279, "beta": 103.26}, "sites": [["Y", "2e", 0.1151, 0.25, 0.2082], ["Ru", "2e", 0.3855, 0.25, 0.6155], ["Ge", "2e", 0.4474, 0.25, 0.91], ["Ge", "2e", 0.8217, 0.25, 0.4981]], "relaxed_in": "r²SCAN", "starting_structure": "a calculated one from the Alexandria database"}, "ground_state": {"method": "r²SCAN", "program": "dft", "energy_above_hull_meV_per_atom": 55, "magnetic_order": "none"}, "notes_on_the_results": {"notes": ["The plasma frequency is 4.11 eV at 5° from a, 3.84 along b and 2.36 at 5° from the normal to the ab plane, with a root mean square of 3.52. On their own k-mesh, these sums have 0.33 states per eV and atom at the Fermi level.", "The resistivity times λ is 17.5 × 10⁻¹⁶ Ω m² at 3° from a, 19.4 along b and 40.5 at 3° from the normal to the ab plane, with a harmonic mean of 22.5."]}, "run_times": {"this_property": ["r²SCAN single point with band energies, 3 runs (8 atoms, 320 k-points): from 7 s (bands at 153 k-points) to 10 s (bands at 380 k-points) on 16 vCPUs (AMD EPYC), summing to 26 s.", "BoltzTraP2, band interpolation and Boltzmann transport, 2 runs (8 atoms): 5 s (3 bands, 153 irreducible k-points) and 6 s (4 bands, 380 irreducible k-points) on 4 vCPUs (Intel Xeon).", "Together these used 7.7 vCPU-minutes."]}}